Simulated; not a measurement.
{"material": "amorphous Hf₀.₇Nb₀.₃O₁.₈₄N₀.₂ on InGaAs₂", "family": "amorphous insulators on silicon, germanium and other cubic channels", "design": {"channel": "InGaAs2", "host": "Hf", "guest": "Nb", "share": 0.3, "nitrogen": 0.1}, "what": "one periodic stack of amorphous Hf₀.₇Nb₀.₃O₁.₈₄N₀.₂ and InGaAs₂(001), with two interfaces", "formula": "Ga24Hf32In24Nb14As40N10O96", "method": "A stack is periodic, with two abrupt interfaces on InGaAs₂(001), and has no native oxide, interlayer, hydrogen or fixed charge. Both of the channel's faces end in Ga and In. The insulator has just enough extra anions to take the electrons of the faces' cut bonds. The channel is an unstrained, ordered cell of eight atoms, and not a random alloy. The insulator was melted and quenched between the faces by the learned potential PET-MAD, with every mass set to 25 u, under restraints that keep the channel whole, its back bonds free of anions, the anions apart and the film unpolarised. Then r²SCAN relaxed it for up to about eight steps at one k-point, with the channel's inner planes held, and lined up the two sides by the potentials at their atoms. The insulator's edges are medians over 6 cells of the glass alone, which PET-MAD quenched and r²SCAN relaxed. They are from PBE0 with 1/ε∞ of exact exchange, in one snapshot of PET-MAD's zero-point and 300 K vibrations. The channel's edges are HSE06's at r²SCAN's lattice, with the valence edge raised as spin–orbit coupling raises r²SCAN's. The code is our DFT code, but for the channel's lattice and spin–orbit shift and the glass's ε∞, which are VASP's.", "check_against_measurements": {"summary": "This method failed its check, against internal photoemission from one group on 12 channels and photoemission from seven groups on silicon. Between channels, a change in the insulator's conduction edge over the channel's valence edge was 0.68 eV off (root mean square), where 0.5 was allowed and predicting no change gives 0.70. A change of insulator was 0.69 eV off for electrons, against 0.64, and 0.87 for holes, against 0.92. Without silica, both were about twice as far off as predicting no change. Against internal photoemission, the conduction edges of insulators other than silica lay 0.5 eV too low on silicon, on average, and 0.5 eV too high on germanium. Barriers for holes were 0.7 eV too high on average, and Al₂O₃'s and HfO₂'s on silicon 0.9 to 2.3 eV too high. Nine of the alloy channels weren't compared, SiGe among them. The channel's gap, which the barrier for electrons subtracts, is unchecked, as are the density, the permittivity and the bonds.", "properties": {}}, "caveats": ["The potential feels no long-range field, and it sets where the ions near the interface end up, and so the interface's dipole. Melting eight pairs again in r²SCAN moved their mean barriers by up to 0.7 eV, and the standard errors leave that out.", "A stack has a gap if r²SCAN gives it over 0.3 eV at its one k-point. The others are averaged in, and the mean is unsound if they are the majority.", "By our own rule, a cell is partly crystallised if its cations' strongest Bragg peak is over half a perfect crystal's. Glassy ones have 0.15 to 0.4 of it, and some lie between.", "The hybrid's gaps of these glasses can miss those of real films by about 2 eV either way. Silica's is 9.9 eV against a measured 8.9 (Afanas'ev and Stesmans, 2000)."], "against_photoemission": "This very pair wasn't compared. In the check's HfO₂ on InGaAs₂, the insulator's conduction edge over the channel's valence edge is within 0.1 eV of one group's measured value, and the barrier for holes is 0.55 eV above what follows from that group's gap of the insulator. Nitrogen moves the valence edge, and this design may miss by another amount.", "this_stack": {"electron_barrier_ev": 1.831, "hole_barrier_ev": 2.393, "r2scan_gap_at_one_k_point_ev": 1.529}, "mean_of_all_stacks": {"electron_barrier_ev": 1.902, "hole_barrier_ev": 2.322, "percent_with_a_gap": 100.0}, "partly_crystallised": false, "strongest_bragg_peak_of_the_cations": 0.16, "mean_atom_of_the_channel_faces": {"bonds_to_insulator_anions": 2.188, "bonds_to_insulator_cations": 0.125, "bonds_along_the_face": 0.0, "share_with_under_four_bonds": 0.0}, "largest_force_left_ev_angstrom": 0.398, "quench_ps": 13.8, "structure_from_learned_potential": {"lattice_angstrom": [[11.782, 0.0, 0.0], [0.0, 11.782, 0.0], [0.0, 0.0, 32.902]], "sites_fractional": [["Ga", 0.9834, 0.9833, 0.4514], ["In", 0.2529, 0.2449, 0.4434], ["Ga", 0.9911, 0.4991, 0.4497], ["In", 0.2788, 0.7796, 0.4409], ["Ga", 0.4964, 0.9943, 0.4438], ["In", 0.7652, 0.2882, 0.4552], ["Ga", 0.5051, 0.4852, 0.4534], ["In", 0.7682, 0.7447, 0.4424], ["As", 0.1103, 0.3752, 0.4052], ["As", 0.3839, 0.1197, 0.3997], ["As", 0.1085, 0.8754, 0.404], ["As", 0.386, 0.6179, 0.4037], ["As", 0.6182, 0.3747, 0.4045], ["As", 0.8827, 0.1336, 0.4105], ["As", 0.6199, 0.8698, 0.4026], ["As", 0.8962, 0.6215, 0.3986], ["Ga", 0.9967, 0.2484, 0.3599], ["In", 0.2446, 0.9967, 0.3568], ["Ga", 0.0044, 0.7521, 0.356], ["In", 0.2475, 0.5014, 0.359], ["Ga", 0.5011, 0.2505, 0.358], ["In", 0.7528, 0.0055, 0.3604], ["Ga", 0.4984, 0.7459, 0.3588], ["In", 0.7486, 0.4993, 0.3576], ["As", 0.1151, 0.125, 0.3133], ["As", 0.385, 0.375, 0.3133], ["As", 0.1151, 0.625, 0.3133], ["As", 0.385, 0.875, 0.3133], ["As", 0.6151, 0.125, 0.3133], ["As", 0.885, 0.375, 0.3133], ["As", 0.6151, 0.625, 0.3133], ["As", 0.885, 0.875, 0.3133], ["Ga", 0.0, 0.0, 0.2686], ["In", 0.25, 0.25, 0.2686], ["Ga", 0.0, 0.5, 0.2686], ["In", 0.25, 0.75, 0.2686], ["Ga", 0.5, 0.0, 0.2686], ["In", 0.75, 0.25, 0.2686], ["Ga", 0.5, 0.5, 0.2686], ["In", 0.75, 0.75, 0.2686], ["As", 0.1151, 0.375, 0.2238], ["As", 0.385, 0.125, 0.2238], ["As", 0.1151, 0.875, 0.2238], ["As", 0.385, 0.625, 0.2238], ["As", 0.6151, 0.375, 0.2238], ["As", 0.885, 0.125, 0.2238], ["As", 0.6151, 0.875, 0.2238], ["As", 0.885, 0.625, 0.2238], ["Ga", 0.0, 0.25, 0.179], ["In", 0.25, 0.0, 0.179], ["Ga", 0.0, 0.75, 0.179], ["In", 0.25, 0.5, 0.179], ["Ga", 0.5, 0.25, 0.179], ["In", 0.75, 0.0, 0.179], ["Ga", 0.5, 0.75, 0.179], ["In", 0.75, 0.5, 0.179], ["As", 0.1151, 0.125, 0.1343], ["As", 0.385, 0.375, 0.1343], ["As", 0.1151, 0.625, 0.1343], ["As", 0.385, 0.875, 0.1343], ["As", 0.6151, 0.125, 0.1343], ["As", 0.885, 0.375, 0.1343], ["As", 0.6151, 0.625, 0.1343], ["As", 0.885, 0.875, 0.1343], ["Ga", 0.0013, 0.9988, 0.0892], ["In", 0.2503, 0.2515, 0.0902], ["Ga", 0.9981, 0.4979, 0.0909], ["In", 0.2511, 0.7528, 0.0867], ["Ga", 0.5028, 0.9995, 0.0898], ["In", 0.7454, 0.2532, 0.0867], ["Ga", 0.4921, 0.5103, 0.0885], ["In", 0.7498, 0.7494, 0.0918], ["As", 0.1141, 0.3778, 0.0484], ["As", 0.384, 0.1233, 0.0454], ["As", 0.1112, 0.875, 0.0405], ["As", 0.3858, 0.6356, 0.0381], ["As", 0.6053, 0.3912, 0.0422], ["As", 0.8853, 0.1192, 0.0442], ["As", 0.6133, 0.8662, 0.0473], ["As", 0.8767, 0.6192, 0.0485], ["Ga", 0.0058, 0.2446, 0.0024], ["In", 0.2148, 0.0395, 0.9997], ["Ga", 0.9969, 0.7293, 0.0011], ["In", 0.2174, 0.5259, 0.001], ["Ga", 0.4532, 0.2921, 0.0046], ["In", 0.7756, 0.9593, 0.0054], ["Ga", 0.5103, 0.7622, 0.9886], ["In", 0.7177, 0.5422, 0.9968], ["O", 0.8602, 0.4355, 0.4753], ["O", 0.8298, 0.5979, 0.6638], ["O", 0.4843, 0.1225, 0.6122], ["O", 0.3922, 0.3714, 0.4642], ["Hf", 0.4487, 0.6954, 0.6185], ["Hf", 0.7345, 0.0883, 0.9056], ["Hf", 0.4283, 0.8391, 0.528], ["Nb", 0.1633, 0.0581, 0.6878], ["O", 0.3461, 0.1257, 0.7269], ["O", 0.5471, 0.0505, 0.8992], ["O", 0.2947, 0.1412, 0.6536], ["O", 0.7842, 0.307, 0.7828], ["N", 0.5158, 0.2518, 0.7063], ["O", 0.605, 0.8269, 0.5174], ["O", 0.7284, 0.2663, 0.6828], ["Hf", 0.6553, 0.6488, 0.707], ["N", 0.1103, 0.1599, 0.9704], ["Hf", 0.0937, 0.4042, 0.8672], ["O", 0.335, 0.8314, 0.5847], ["O", 0.0904, 0.4332, 0.7394], ["O", 0.4908, 0.6932, 0.5564], ["Hf", 0.1918, 0.9557, 0.7984], ["O", 0.6917, 0.479, 0.712], ["O", 0.2574, 0.3839, 0.5746], ["Hf", 0.792, 0.4178, 0.6636], ["O", 0.6847, 0.4343, 0.8505], ["O", 0.9334, 0.4513, 0.8858], ["O", 0.9143, 0.7025, 0.8822], ["Nb", 0.3151, 0.2101, 0.8473], ["O", 0.1014, 0.9121, 0.5831], ["O", 0.1553, 0.9956, 0.7406], ["O", 0.2516, 0.9289, 0.6523], ["N", 0.7751, 0.6818, 0.5047], ["O", 0.7114, 0.6272, 0.8104], ["Nb", 0.1756, 0.6191, 0.5232], ["O", 0.3317, 0.0922, 0.9487], ["O", 0.8233, 0.3725, 0.5563], ["Hf", 0.1836, 0.801, 0.618], ["O", 0.4955, 0.2575, 0.8459], ["N", 0.4668, 0.5134, 0.8745], ["N", 0.5649, 0.8777, 0.8176], ["O", 0.921, 0.3594, 0.9787], ["O", 0.72, 0.0898, 0.8408], ["O", 0.9724, 0.2092, 0.5175], ["Hf", 0.5932, 0.2364, 0.6443], ["Nb", 0.5464, 0.5971, 0.9153], ["Hf", 0.3696, 0.9962, 0.6105], ["N", 0.0755, 0.6133, 0.9723], ["O", 0.7519, 0.9024, 0.893], ["Hf", 0.652, 0.3217, 0.7385], ["O", 0.9549, 0.0946, 0.5824], ["Nb", 0.3576, 0.2672, 0.695], ["O", 0.7387, 0.045, 0.5373], ["Hf", 0.5706, 0.5464, 0.8149], ["O", 0.0592, 0.043, 0.8303], ["O", 0.8301, 0.5835, 0.9474], ["O", 0.48, 0.9099, 0.9697], ["Hf", 0.3315, 0.2483, 0.6025], ["O", 0.2313, 0.3603, 0.6518], ["O", 0.4431, 0.669, 0.8201], ["O", 0.3152, 0.3819, 0.7293], ["Hf", 0.7722, 0.8804, 0.5233], ["Hf", 0.0671, 0.376, 0.6824], ["Hf", 0.5091, 0.085, 0.7355], ["O", 0.0839, 0.0112, 0.493], ["Hf", 0.104, 0.1153, 0.5366], ["O", 0.0629, 0.3446, 0.8097], ["N", 0.2288, 0.2343, 0.5081], ["O", 0.2597, 0.7493, 0.5058], ["O", 0.6777, 0.2086, 0.5872], ["Hf", 0.8353, 0.1939, 0.5512], ["O", 0.5488, 0.0857, 0.4834], ["O", 0.0825, 0.9086, 0.8977], ["Nb", 0.6172, 0.6407, 0.5191], ["Hf", 0.8154, 0.5603, 0.852], ["O", 0.2644, 0.564, 0.7906], ["O", 0.2553, 0.1016, 0.5786], ["O", 0.3211, 0.854, 0.788], ["O", 0.4391, 0.3202, 0.6422], ["O", 0.9382, 0.59, 0.5807], ["Nb", 0.6499, 0.9184, 0.6628], ["O", 0.6081, 0.0623, 0.6833], ["O", 0.7064, 0.8119, 0.6986], ["O", 0.703, 0.5494, 0.5598], ["O", 0.947, 0.4154, 0.6372], ["N", 0.1602, 0.2074, 0.8803], ["O", 0.5005, 0.9143, 0.7363], ["O", 0.6804, 0.6574, 0.8884], ["O", 0.7762, 0.9533, 0.6339], ["Nb", 0.967, 0.606, 0.6345], ["Nb", 0.4737, 0.8055, 0.7811], ["O", 0.8675, 0.849, 0.5687], ["Nb", 0.338, 0.3481, 0.5191], ["O", 0.6816, 0.0528, 0.9618], ["O", 0.5216, 0.2304, 0.9574], ["O", 0.0983, 0.8185, 0.8204], ["Hf", 0.2197, 0.4085, 0.7796], ["O", 0.8136, 0.8764, 0.8002], ["O", 0.5516, 0.6708, 0.7526], ["O", 0.6782, 0.2468, 0.8931], ["O", 0.2884, 0.254, 0.7955], ["O", 0.6912, 0.2543, 0.5133], ["Nb", 0.0571, 0.0698, 0.8844], ["O", 0.3217, 0.3559, 0.9821], ["O", 0.1049, 0.5436, 0.6577], ["O", 0.171, 0.6322, 0.5814], ["O", 0.8611, 0.8972, 0.4715], ["N", 0.4584, 0.2753, 0.551], ["Hf", 0.3047, 0.5881, 0.8476], ["O", 0.441, 0.6826, 0.943], ["O", 0.5609, 0.6364, 0.4659], ["O", 0.5637, 0.4716, 0.5115], ["O", 0.3644, 0.2789, 0.9021], ["O", 0.2575, 0.413, 0.8466], ["O", 0.1114, 0.2094, 0.6951], ["Hf", 0.256, 0.512, 0.6205], ["O", 0.2479, 0.7379, 0.8761], ["Hf", 0.8647, 0.5342, 0.5288], ["O", 0.0174, 0.762, 0.6368], ["O", 0.6057, 0.172, 0.7745], ["O", 0.4581, 0.9885, 0.5527], ["O", 0.3989, 0.8897, 0.4698], ["Hf", 0.6601, 0.2592, 0.8282], ["O", 0.6515, 0.6999, 0.968], ["Nb", 0.4916, 0.0566, 0.9498], ["O", 0.127, 0.3998, 0.9293], ["O", 0.9056, 0.377, 0.7112], ["O", 0.2939, 0.681, 0.6448], ["Hf", 0.5671, 0.1262, 0.5402], ["Hf", 0.972, 0.4871, 0.9466], ["Hf", 0.6462, 0.3821, 0.5594], ["O", 0.4141, 0.5348, 0.6072], ["O", 0.0375, 0.0035, 0.6624], ["O", 0.2967, 0.0565, 0.8345], ["Hf", 0.9354, 0.3922, 0.7724], ["O", 0.1185, 0.5792, 0.8624], ["O", 0.5887, 0.4637, 0.9433], ["O", 0.6566, 0.3948, 0.6234], ["Nb", 0.7123, 0.9236, 0.8337], ["Hf", 0.9499, 0.9414, 0.6096], ["O", 0.9081, 0.5258, 0.8035], ["O", 0.9084, 0.1048, 0.9004], ["Hf", 0.2271, 0.2602, 0.9405], ["N", 0.0342, 0.5765, 0.4993], ["O", 0.5163, 0.8787, 0.6322], ["O", 0.8772, 0.8235, 0.9732], ["O", 0.2779, 0.511, 0.5109], ["Nb", 0.0937, 0.7547, 0.8705], ["Hf", 0.7953, 0.7481, 0.9256], ["O", 0.5632, 0.6564, 0.6597], ["O", 0.5669, 0.4062, 0.7812], ["Hf", 0.5266, 0.3334, 0.9044]]}, "structure_after_r2scan": {"lattice_angstrom": [[11.782, 0.0, 0.0], [0.0, 11.782, 0.0], [0.0, 0.0, 32.902]], "sites_fractional": [["Ga", 0.9918, 0.9783, 0.4498], ["In", 0.2623, 0.2447, 0.4447], ["Ga", 0.9896, 0.4906, 0.4474], ["In", 0.2754, 0.7785, 0.441], ["Ga", 0.4927, 0.9892, 0.4426], ["In", 0.7553, 0.2826, 0.453], ["Ga", 0.4908, 0.4958, 0.4576], ["In", 0.7788, 0.7423, 0.4399], ["As", 0.115, 0.3693, 0.4057], ["As", 0.3854, 0.1191, 0.3986], ["As", 0.109, 0.87, 0.4015], ["As", 0.3879, 0.6215, 0.4032], ["As", 0.6082, 0.3806, 0.4057], ["As", 0.8846, 0.1318, 0.411], ["As", 0.6207, 0.8644, 0.4032], ["As", 0.8991, 0.6149, 0.3961], ["Ga", 0.9975, 0.2471, 0.36], ["In", 0.2444, 0.9967, 0.3566], ["Ga", 0.003, 0.7498, 0.3545], ["In", 0.2484, 0.5008, 0.3593], ["Ga", 0.5022, 0.2522, 0.3579], ["In", 0.7527, 0.0045, 0.3612], ["Ga", 0.499, 0.7464, 0.3578], ["In", 0.7444, 0.495, 0.3578], ["As", 0.1151, 0.125, 0.3133], ["As", 0.385, 0.375, 0.3133], ["As", 0.1151, 0.625, 0.3133], ["As", 0.385, 0.875, 0.3133], ["As", 0.6151, 0.125, 0.3133], ["As", 0.885, 0.375, 0.3133], ["As", 0.6151, 0.625, 0.3133], ["As", 0.885, 0.875, 0.3133], ["Ga", 0.0, 0.0, 0.2686], ["In", 0.25, 0.25, 0.2686], ["Ga", 0.0, 0.5, 0.2686], ["In", 0.25, 0.75, 0.2686], ["Ga", 0.5, 0.0, 0.2686], ["In", 0.75, 0.25, 0.2686], ["Ga", 0.5, 0.5, 0.2686], ["In", 0.75, 0.75, 0.2686], ["As", 0.1151, 0.375, 0.2238], ["As", 0.385, 0.125, 0.2238], ["As", 0.1151, 0.875, 0.2238], ["As", 0.385, 0.625, 0.2238], ["As", 0.6151, 0.375, 0.2238], ["As", 0.885, 0.125, 0.2238], ["As", 0.6151, 0.875, 0.2238], ["As", 0.885, 0.625, 0.2238], ["Ga", 0.0, 0.25, 0.179], ["In", 0.25, 0.0, 0.179], ["Ga", 0.0, 0.75, 0.179], ["In", 0.25, 0.5, 0.179], ["Ga", 0.5, 0.25, 0.179], ["In", 0.75, 0.0, 0.179], ["Ga", 0.5, 0.75, 0.179], ["In", 0.75, 0.5, 0.179], ["As", 0.1151, 0.125, 0.1343], ["As", 0.385, 0.375, 0.1343], ["As", 0.1151, 0.625, 0.1343], ["As", 0.385, 0.875, 0.1343], ["As", 0.6151, 0.125, 0.1343], ["As", 0.885, 0.375, 0.1343], ["As", 0.6151, 0.625, 0.1343], ["As", 0.885, 0.875, 0.1343], ["Ga", 0.0033, 0.9972, 0.0887], ["In", 0.2535, 0.2486, 0.0903], ["Ga", 0.9999, 0.4971, 0.0905], ["In", 0.2542, 0.7499, 0.0862], ["Ga", 0.5066, 0.9962, 0.0894], ["In", 0.7482, 0.2509, 0.0863], ["Ga", 0.4956, 0.508, 0.0876], ["In", 0.7517, 0.7471, 0.0912], ["As", 0.1186, 0.3766, 0.0484], ["As", 0.3912, 0.1233, 0.0454], ["As", 0.1159, 0.8741, 0.0398], ["As", 0.3919, 0.6343, 0.037], ["As", 0.6134, 0.3912, 0.0413], ["As", 0.8897, 0.1192, 0.0433], ["As", 0.6166, 0.8642, 0.0455], ["As", 0.8814, 0.6191, 0.0473], ["Ga", 0.0151, 0.244, 0.0021], ["In", 0.2259, 0.0376, 0.9999], ["Ga", 0.0044, 0.7268, 1.0], ["In", 0.2253, 0.5224, 0.0005], ["Ga", 0.4633, 0.2893, 0.0043], ["In", 0.7835, 0.9549, 0.0047], ["Ga", 0.5201, 0.7576, 0.9854], ["In", 0.7278, 0.5407, 0.9944], ["O", 0.8606, 0.4231, 0.4724], ["O", 0.8306, 0.5891, 0.6601], ["O", 0.4818, 0.1185, 0.617], ["O", 0.3956, 0.3698, 0.4681], ["Hf", 0.4445, 0.7017, 0.6227], ["Hf", 0.7517, 0.0839, 0.904], ["Hf", 0.4329, 0.8182, 0.5251], ["Nb", 0.1522, 0.0494, 0.6831], ["O", 0.395, 0.0931, 0.7412], ["O", 0.5571, 0.0507, 0.8967], ["O", 0.2958, 0.1446, 0.667], ["O", 0.8142, 0.2964, 0.7827], ["N", 0.5537, 0.2098, 0.7076], ["O", 0.6082, 0.8207, 0.5178], ["O", 0.7484, 0.253, 0.6772], ["Hf", 0.6679, 0.6299, 0.7072], ["N", 0.1237, 0.1608, 0.9716], ["Hf", 0.1144, 0.4079, 0.866], ["O", 0.3289, 0.8265, 0.5791], ["O", 0.1115, 0.4091, 0.7358], ["O", 0.5056, 0.6941, 0.5655], ["Hf", 0.2152, 0.9622, 0.7944], ["O", 0.6934, 0.4589, 0.7077], ["O", 0.2754, 0.3818, 0.577], ["Hf", 0.7965, 0.409, 0.6589], ["O", 0.708, 0.4348, 0.847], ["O", 0.9534, 0.4552, 0.8825], ["O", 0.9305, 0.7027, 0.8796], ["Nb", 0.3355, 0.2038, 0.8473], ["O", 0.0938, 0.9358, 0.5789], ["O", 0.167, 0.0066, 0.7375], ["O", 0.2497, 0.936, 0.6463], ["N", 0.7676, 0.67, 0.5004], ["O", 0.725, 0.6288, 0.8073], ["Nb", 0.1688, 0.6063, 0.5214], ["O", 0.345, 0.0911, 0.9485], ["O", 0.8253, 0.3609, 0.5537], ["Hf", 0.1775, 0.8127, 0.6126], ["O", 0.5102, 0.2544, 0.8443], ["N", 0.4866, 0.5133, 0.869], ["N", 0.5804, 0.9106, 0.7977], ["O", 0.9318, 0.3548, 0.9755], ["O", 0.739, 0.0862, 0.8403], ["O", 0.9916, 0.1698, 0.5299], ["Hf", 0.6018, 0.2284, 0.6427], ["Nb", 0.5614, 0.5929, 0.9119], ["Hf", 0.3852, 0.9853, 0.607], ["N", 0.0838, 0.61, 0.9716], ["O", 0.755, 0.8987, 0.8898], ["Hf", 0.6873, 0.2978, 0.7364], ["O", 0.8964, 0.0878, 0.5982], ["Nb", 0.3952, 0.2278, 0.707], ["O", 0.7374, 0.0362, 0.5329], ["Hf", 0.5892, 0.5395, 0.8098], ["O", 0.0794, 0.0446, 0.8264], ["O", 0.8425, 0.5811, 0.945], ["O", 0.4906, 0.9045, 0.9653], ["Hf", 0.3314, 0.2484, 0.6128], ["O", 0.2218, 0.3581, 0.6484], ["O", 0.4676, 0.6776, 0.8188], ["O", 0.3477, 0.3577, 0.7327], ["Hf", 0.7739, 0.874, 0.5197], ["Hf", 0.0673, 0.3644, 0.6782], ["Hf", 0.5558, 0.0423, 0.7415], ["O", 0.105, 0.9969, 0.4877], ["Hf", 0.131, 0.0837, 0.5363], ["O", 0.0813, 0.3491, 0.8092], ["N", 0.245, 0.212, 0.509], ["O", 0.255, 0.7349, 0.5035], ["O", 0.6763, 0.1961, 0.5854], ["Hf", 0.8353, 0.179, 0.553], ["O", 0.5464, 0.0878, 0.4795], ["O", 0.1015, 0.9063, 0.8935], ["Nb", 0.618, 0.6352, 0.5234], ["Hf", 0.8337, 0.5615, 0.8484], ["O", 0.2964, 0.5552, 0.7867], ["O", 0.2645, 0.1066, 0.5848], ["O", 0.3387, 0.8538, 0.7811], ["O", 0.4473, 0.3069, 0.652], ["O", 0.9369, 0.5781, 0.5772], ["Nb", 0.6461, 0.8692, 0.6693], ["O", 0.6435, 0.0185, 0.6887], ["O", 0.7314, 0.7844, 0.7078], ["O", 0.7021, 0.54, 0.5615], ["O", 0.9508, 0.4071, 0.6334], ["N", 0.178, 0.2033, 0.8798], ["O", 0.5144, 0.8685, 0.723], ["O", 0.6968, 0.6548, 0.8859], ["O", 0.7665, 0.8895, 0.6348], ["Nb", 0.9681, 0.5996, 0.6307], ["Nb", 0.4868, 0.7957, 0.7754], ["O", 0.8734, 0.8442, 0.5633], ["Nb", 0.3414, 0.3339, 0.5231], ["O", 0.693, 0.048, 0.9594], ["O", 0.5361, 0.2271, 0.9573], ["O", 0.1223, 0.8239, 0.8156], ["Hf", 0.2387, 0.4001, 0.7779], ["O", 0.8336, 0.8814, 0.8026], ["O", 0.5588, 0.6417, 0.7518], ["O", 0.6939, 0.2435, 0.8914], ["O", 0.2891, 0.2414, 0.7965], ["O", 0.6923, 0.2441, 0.5115], ["Nb", 0.0746, 0.0677, 0.8807], ["O", 0.3339, 0.3548, 0.9811], ["O", 0.1012, 0.5421, 0.6578], ["O", 0.1677, 0.6201, 0.5791], ["O", 0.8683, 0.8895, 0.4689], ["N", 0.4737, 0.2743, 0.552], ["Hf", 0.3259, 0.5866, 0.8439], ["O", 0.4534, 0.6755, 0.9393], ["O", 0.4924, 0.6465, 0.4861], ["O", 0.5886, 0.4688, 0.5057], ["O", 0.3795, 0.2771, 0.9015], ["O", 0.2782, 0.4121, 0.8446], ["O", 0.0813, 0.1921, 0.6841], ["Hf", 0.2525, 0.5157, 0.6216], ["O", 0.2678, 0.7407, 0.8718], ["Hf", 0.8609, 0.5216, 0.5257], ["O", 0.0165, 0.7555, 0.6294], ["O", 0.6451, 0.158, 0.775], ["O", 0.464, 0.9774, 0.5501], ["O", 0.3957, 0.8879, 0.4698], ["Hf", 0.6776, 0.2605, 0.8261], ["O", 0.6605, 0.6944, 0.9651], ["Nb", 0.5048, 0.0525, 0.9478], ["O", 0.1415, 0.3984, 0.9278], ["O", 0.9096, 0.3823, 0.71], ["O", 0.2801, 0.6935, 0.6422], ["Hf", 0.5701, 0.1171, 0.5361], ["Hf", 0.9832, 0.484, 0.9446], ["Hf", 0.6465, 0.3697, 0.5567], ["O", 0.4151, 0.536, 0.6201], ["O", 0.0324, 0.9692, 0.6622], ["O", 0.3167, 0.0489, 0.8357], ["Hf", 0.9548, 0.3897, 0.7702], ["O", 0.1407, 0.5809, 0.8579], ["O", 0.6006, 0.4588, 0.9409], ["O", 0.6569, 0.3844, 0.6213], ["Nb", 0.7209, 0.9268, 0.8306], ["Hf", 0.9278, 0.9313, 0.6114], ["O", 0.9218, 0.5258, 0.7987], ["O", 0.9255, 0.0984, 0.8977], ["Hf", 0.2402, 0.2569, 0.9405], ["N", 0.0268, 0.5675, 0.4971], ["O", 0.5021, 0.8756, 0.6341], ["O", 0.8844, 0.8218, 0.9714], ["O", 0.2631, 0.4912, 0.5105], ["Nb", 0.1152, 0.7576, 0.8656], ["Hf", 0.8103, 0.7453, 0.9224], ["O", 0.5788, 0.687, 0.6617], ["O", 0.6016, 0.3859, 0.7803], ["Hf", 0.5431, 0.3251, 0.9048]]}, "definitions": "The barrier for holes is the channel's valence edge less the insulator's, and that for electrons is the insulator's conduction edge less the channel's. By our own rule, the glass's valence edge passes over one filled level for every 20 anions, which in oxides usually puts it 0.2 to 0.7 eV under the highest, and with nitrogen can put it further. Its conduction edge passes over up to as many empty levels that are spread over fewer than ten atoms.", "run_times": ["r²SCAN and HSE06 on the channel's crystal in our DFT code (8 atoms): 279 s on 16 vCPUs (AMD EPYC).", "melt, quench and vibrations of the glass with PET-MAD, 6 runs (101 atoms): 1,010 to 2,439 s each on 4 vCPUs (AMD EPYC, Intel Xeon).", "r²SCAN relaxation of the glass in our DFT code, 6 runs (101 atoms): 142 to 716 s each on 16 vCPUs (AMD EPYC, Intel Xeon).", "levels of the glass in our DFT code, once with HSE06 and twice with dielectric-dependent PBE0, 6 runs (101 atoms): 367 to 940 s each on 16 vCPUs (AMD EPYC, Intel Xeon).", "melt and quench of the insulator on the channel with PET-MAD, 10 runs (240 atoms): 1,214 to 1,780 s each on 16 vCPUs (AMD EPYC).", "r²SCAN relaxation of the stack in our DFT code, 10 runs (240 atoms): 435 to 1,199 s each on 16 vCPUs (Intel Xeon)."]}